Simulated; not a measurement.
{"formula": "NaCmTe2", "space_group": "R-3m", "property": "relaxed structure and formation energy", "method": {"name": "r²SCAN+rVV10", "program": "dft", "known_error": "On compounds of Pa to Cm in our tests, with or without rVV10, it missed over 50 measured formation enthalpies by 0.07 to 0.08 eV per atom and 147 volumes by 2.2% on average."}, "notes": ["DFT took every step of the relaxation. No distortion of lower symmetry was looked for, except any that an order of spins or orbitals brings, so the crystal may be unstable against one.", "The values with spin–orbit coupling rest on a further run, with no atom moved and the spins started along c. All the others leave it out. With Pa to Cm we haven't tested the coupling's effect on the formation energy against measurement, and it can differ much between functionals and between programs.", "The hull is built from a list of measured and predicted phases of these elements, in the same method. Most of those were relaxed by a learned potential and then loosely by DFT, which in a few left the potential's cell as it was.", "In our tests the cohesive energies of Th to Cm missed by up to 1 eV per atom.", "The density takes Cm's mass number as 247.", "Nearly all the compounds of Cm from which the hull is built are copies of like elements' compounds, so a missing competing phase is likelier than usual.", "Curium has no stable isotope, so this crystal is radioactive.", "Its gap is called direct or indirect in the zone of the magnetic cell, which is twice as large as the crystal's primitive cell and folds its bands.", "The gap in r²SCAN+rVV10 is typically 20 to 30% too narrow, by our tests.", "With spin–orbit coupling a gap in r²SCAN+rVV10 is usually too narrow, so it needn't be nearer the real one than the gap without.", "r²SCAN+rVV10 can choose the wrong magnetic order, or give one to a crystal that really has none."], "caution": "Some of these results are doubtful; see the notes after them.", "structure": {"cell": {"a": 4.471, "c": 22.275}, "sites": [["Na", "3a", 0, 0, 0], ["Cm", "3b", 0, 0, 0.5], ["Te", "6c", 0, 0, 0.2466]], "relaxed_in": "r²SCAN+rVV10", "before_relaxation": {"source": "a guess, made by putting other elements into another crystal's structure, with its cell estimated from like compounds, by learned potentials and a fit to DFT's volumes", "space_group": "R-3m", "cell": {"a": 4.512, "c": 22.418}, "sites": [["Na", "3a", 0, 0, 0], ["Cm", "3b", 0, 0, 0.5], ["Te", "6c", 0, 0, 0.2459]]}}, "values": {"formation_energy_eV_per_atom": -1.481, "energy_above_hull_meV_per_atom": 0, "cohesive_energy_eV_per_atom": 4.05, "band_gap_eV": 1.57, "gap_is_direct": false, "least_direct_gap_eV": 1.72, "density_g_per_cm3": 6.79, "volume_Å3_per_atom": 32.13, "magnetic_order": "antiferromagnetic", "kind_of_order_is_decided_in_this_method": true, "net_moment_μB_per_formula_unit": 0.0, "formation_energy_with_spin_orbit_eV_per_atom": -1.461, "band_gap_with_spin_orbit_eV": 1.31, "dimensions_of_bonding": 3, "is_polar": false, "nearest_neighbours_Å": {"Cm–Te": 3.14, "Na–Te": 3.22}, "neighbours": {"Na": "6 Te at 3.22 Å [NaTe₆ octahedron]", "Cm": "6 Te at 3.14 Å [CmTe₆ octahedron]", "Te": "3 Cm at 3.14 Å and 3 Na at 3.22 Å"}, "lowest_mixture_of_other_formulas": [{"formula": "Cm2Te3", "space_group": "Pnma", "share_of_atoms": 0.625, "formation_energy_eV_per_atom": -1.562, "structure_is_by_analogy": true}, {"formula": "Na2Te", "space_group": "Fm-3m", "share_of_atoms": 0.375, "formation_energy_eV_per_atom": -1.104, "structure_is_from": "the Materials Project"}], "energy_above_that_mixture_meV_per_atom": -91}, "notes_on_the_results": {"notes": ["Through its 6 Te, Na shares edges with 6 Na and 6 Cm, and corners with 6 Cm. Through its 6 Te, Cm shares edges with 6 Na and 6 Cm, and corners with 6 Na.", "The formation energy is relative to bcc Na, antiferromagnetic distorted double hcp Cm and trigonal Te.", "Another structure of this formula, one built by analogy with a form of NaPrTe₂, in space group Fd-3m, lies 1 meV per atom above the crystal, which counts as a tie, and has nearly the same volume.", "The relaxed crystal is itself among the listed phases, one built by analogy with a form of NaPuTe₂."]}, "run_times": {"relaxation_and_ground_state": ["r²SCAN+rVV10 single point, 10 runs (spin-polarised): from 7 s (4 atoms, 64 k-points, light settings) to 24 s (4 atoms, 338 k-points) on 4 vCPUs (AMD EPYC), summing to 2.4 min.", "r²SCAN+rVV10 single point (8 atoms, 196 k-points, spin-polarised): 21 s on 16 vCPUs (AMD EPYC).", "r²SCAN+rVV10 relaxation (4 atoms, 64 k-points, spin-polarised, 7 steps): 52 s on 4 vCPUs (AMD EPYC).", "r²SCAN+rVV10 single point with band energies, 2 runs (8 atoms, 196 k-points, spin-polarised): 22 s (bands at 20 k-points) and 28 s (bands at 100 k-points) on 16 vCPUs (AMD EPYC).", "r²SCAN+rVV10 single point with band energies (8 atoms, 24 k-points, bands at 11 k-points, spin-polarised): 26 s on 4 vCPUs (AMD EPYC).", "r²SCAN+rVV10+SOC single point with band energies, 2 runs (8 atoms, 24 k-points): 33 s (bands at 11 k-points) and 2.7 min (with a search for the band edges over many further k-points) on 16 vCPUs (AMD EPYC).", "Together these used 85 vCPU-minutes."]}}